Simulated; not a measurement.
{"formula": "Rb3Na2NpO6", "space_group": "C2/m", "property": "orbital make-up of the electronic states", "method": {"name": "r²SCAN, with Löwdin's projections of the states", "program": "our DFT code", "known_error": "In our tests on 61 crystals, our DFT code and VASP agreed within 0.05 eV on a centre and 1 point on a share nine times in ten, but another choice of orbitals often changes a share by 10 to 60% of itself, and typically moves a centre by 0.1 eV, or by 0.3 for an early metal's d and 0.7 for a metal's p."}, "notes": ["Our DFT code projects the states on free atoms' orbitals, made orthogonal by Löwdin's method, and our own script averages over energy, so counts and shares are approximate.", "A shell's centre is the mean energy of the middle 80% of its filled states, over all its element's atoms, and its marks are the means around their 10% and 90% points. Its count includes its share of the bonds, so a formally empty shell has one too.", "What a shell has below the lowest energy that is counted, as in the 2s bands of N, O and F, is left out, so its count can be short.", "Energies are from the valence-band top, and states are counted down to −12 eV, or −17 for Rb 4p. A shell may have gaps between its marks, so its centre is a mean and needn't be a level. Weight in a distant band can pull a mark far out, and the centre too.", "In reality the 5f states of Np are much changed by spin–orbit coupling and by correlation, which are left out, so their figures are only a rough guide.", "The shares of the highest filled and the lowest empty state are means over any states that are degenerate with them. Those within 0.3 eV can differ, since a flatter band nearby can outweigh that state.", "The rest of the states lies in shells that aren't named, such as most elements' outer s, or in no orbital, as between the atoms. Most metals' empty p shells aren't projected on, so their neighbours' counts and shares take in part of that weight.", "The d shell of Np is wide enough to take in part of the neighbours' states, so its weight in the filled states can be too high.", "These states are calculated without spin–orbit coupling, which would split Rb 4p.", "The remaining notes are on the crystal's structure and ground state.", "Where empty 5f levels set the gap, that in r²SCAN can be far narrower than a hybrid functional's, and we haven't tested it against measurement.", "With spin–orbit coupling a gap in r²SCAN is usually too narrow, so it needn't be nearer the real one than the gap without."], "values": {"filled_shells": {"Rb 4p": {"electrons_per_atom": 5.9, "centre_eV": -9.95, "lower_mark_eV": -10.8, "upper_mark_eV": -9.5}, "Np 6d": {"electrons_per_atom": 1.8, "centre_eV": -2.65, "lower_mark_eV": -3.2, "upper_mark_eV": -2.3}, "Np 5f": {"electrons_per_atom": 3.5, "centre_eV": -1.6, "lower_mark_eV": -2.1, "upper_mark_eV": -0.4}, "O 2p": {"electrons_per_atom": 4.8, "centre_eV": -1.45, "lower_mark_eV": -2.7, "upper_mark_eV": -0.2}}, "shares_within_0.3_eV_of_the_valence_band_top_percent": {"O 2p": 84, "Np 5f": 7, "the rest": 9}, "shares_within_0.3_eV_of_the_conduction_band_bottom_percent": {"Np 5f": 100}, "shares_of_the_highest_filled_state_percent": {"O 2p": 81, "Np 5f": 10, "the rest": 9}, "shares_of_the_lowest_empty_state_percent": {"Np 5f": 100}}, "structure": {"cell": {"a": 6.069, "b": 10.518, "c": 6.609, "beta": 106.95}, "sites": [["Rb", "2a", 0, 0, 0], ["Rb", "4g", 0, 0.3205, 0], ["Na", "4h", 0, 0.1665, 0.5], ["Np", "2d", 0, 0.5, 0.5], ["O", "4i", 0.2909, 0, 0.6916], ["O", "8j", 0.1995, 0.3625, 0.68]], "relaxed_in": "r²SCAN", "starting_structure": "a calculated one from the Alexandria database"}, "ground_state": {"method": "r²SCAN", "program": "our DFT code", "energy_above_hull_meV_per_atom": 30, "magnetic_order": "none"}, "notes_on_the_results": {"notes": ["The highest energy at which Rb 4p holds most of the states is −9.35 eV, and the next band begins 6.30 eV above that."]}, "run_times": {"this_property": ["Our DFT code, r²SCAN single point with density of states (12 atoms, 100 k-points, 1,089-point k-mesh for the density of states): 29 s on 16 vCPUs (Intel Xeon)."]}}